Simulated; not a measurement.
{"formula": "Tl2CdVF6", "space_group": "Fm-3m", "property": "magnetic ground state among collinear orders", "method": {"name": "r²SCAN+U (U = 1 eV on V)", "program": "dft", "known_error": "On oxides and halides with a U in our tests, it told rightly whether a magnet has a net moment or is an antiferromagnet in 158 of 184, missed measured ordered moments by 0.3 μB on average, and gave an order to 10 of 11 that really have none. Its competing phases and elements may have used any of our builds. Put on one zero, their energies agreed within 0.13 meV per atom in nine of ten, but about one magnetic run in fifty ended in another state."}, "notes": ["The moments are spins alone, and a site's is that within a sphere whose radius is about 0.4 of its atom's shortest bond.", "The values with spin–orbit coupling rest on a further run, with no atom moved and the spins started along c. All the others leave it out.", "The ground state's two gaps alone don't show whether spin–orbit coupling has inverted the bands.", "In our tests on five chlorides and bromides, the gap in r²SCAN with a U was up to 1.5 eV too narrow. We have tested no fluoride, whose gap may be several eV too narrow.", "With spin–orbit coupling a gap in r²SCAN+U is usually too narrow, unless the bands are inverted, so it needn't be nearer the real one than the gap without."], "caution": "Some of these results are doubtful; see the notes after them.", "values": {"magnetic_order": "ferromagnetic", "kind_of_order_is_decided_in_this_method": false, "net_moment_μB_per_formula_unit": 3.0, "magnetisation_T": 0.22, "site_moments_μB": {"V": 2.27}, "with_spin_orbit": {"sizes_of_spin_moments_μB": {"V": 2.27}, "net_spin_moment_μB_per_formula_unit": 3.0}, "without_it_on_the_same_k_points": {"sizes_of_spin_moments_μB": {"V": 2.27}, "net_spin_moment_μB_per_formula_unit": 3.0}, "list_of_orders": [{"order": "parallel spins", "energy_meV_per_magnetic_atom": 0}, {"order": "spins opposed in half of the V–V pairs at 6.08 Å", "energy_meV_per_magnetic_atom": 0.0}, {"order": "spins opposed in 2/3 of the V–V pairs at 6.08 Å", "energy_meV_per_magnetic_atom": 0.1}, {"order": "no moments", "energy_meV_per_magnetic_atom": 3550}]}, "structure": {"cell": {"a": 8.594}, "sites": [["Tl", "8c", 0.25, 0.25, 0.25], ["Cd", "4a", 0, 0, 0], ["V", "4b", 0.5, 0.5, 0.5], ["F", "24e", 0.2576, 0, 0]], "relaxed_in": "r²SCAN+U (U = 1 eV on V)", "starting_structure": "a calculated one from the Alexandria database"}, "ground_state": {"method": "r²SCAN+U", "program": "dft", "energy_above_hull_meV_per_atom": 30}, "notes_on_the_results": {"notes": ["By their coarse meshes of k-points, the list's energies can be several meV off.", "The lowest orders that were compared lie within 1 meV per magnetic atom of each other, so in this method the crystal would order only below about 10 K, if at all, unless other pairs of spins couple more strongly.", "The magnetic order is undecided, since the lowest states are too close to rank with confidence. One of them has opposed spins and no net moment, and the values are for another.", "This is the lowest state found from four collinear starts. The list's distances and energies, per V, are from rougher runs with fewer k-points, on the structure relaxed from parallel spins. With the full k-points, and relaxed only where that promised a gain, the best other state lies within 0.1 meV per V of it. The gap depends on the order: in r²SCAN+U and on the same k-points, another state, with opposed spins and no net moment, has a gap that is 0.07 eV wider. In the list, the state at +3550 is a metal."]}}